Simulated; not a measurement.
{"formula": "NaLiCoBr4", "space_group": "I-4", "property": "electric field gradients and quadrupole couplings", "method": {"name": "r²SCAN+U+rVV10 (U = 2.3 eV on Co)", "program": "dft", "known_error": "In our tests on 74 crystals, none a known magnet or with a U, 83 quadrupole couplings lay typically 10% from the measured ones, but small ones can be far off, and in four salts with nearly degenerate d orbitals Fe's Mössbauer splittings were mostly 1.6 to 3 times too large."}, "notes": ["The gradients are for atoms at rest. Vzz is the tensor's principal value of largest size. A coupling is the size of eQVzz/h, for the isotope's tabulated quadrupole moment Q (Stone, IAEA, INDC(NDS)-0833, 2021).", "The gradients are those of the magnetic state, whose order, uneven filling of the orbitals or slight distortion can give a site a gradient or an asymmetry that the structure's symmetry forbids. Where it makes a site's atoms differ, the largest is given. An NQR line leaves out the hyperfine field of that order, which would split it.", "The remaining notes are on the crystal's structure and ground state.", "In our tests on five chlorides and bromides, the gap in r²SCAN with a U was up to 1.5 eV too narrow.", "r²SCAN+U+rVV10 can choose the wrong magnetic order, or give one to a crystal that really has none."], "caution": "The crystal's structure or ground state is in some doubt; see the notes after the results.", "values": {"sites": {"Na": {"Vzz_1e21_V_per_m2": 0.72, "asymmetry": 0.0, "isotope": "23Na", "quadrupole_coupling_size_MHz": 1.81, "highest_NQR_line_MHz": 0.903}, "Li": {"Vzz_1e21_V_per_m2": 0.056, "asymmetry": 0.0, "isotope": "7Li", "quadrupole_coupling_size_MHz": 0.055, "highest_NQR_line_MHz": 0.027}, "Co": {"Vzz_1e21_V_per_m2": 6.06, "asymmetry": 0.0, "isotope": "59Co", "quadrupole_coupling_size_MHz": 61.6, "highest_NQR_line_MHz": 13.2}, "Br": {"Vzz_1e21_V_per_m2": 16.1, "asymmetry": 0.35, "Vzz_axis": "towards a neighbouring Co", "isotope": "79Br", "quadrupole_coupling_size_MHz": 120, "highest_NQR_line_MHz": 61.5}}}, "structure": {"cell": {"a": 6.711, "c": 8.945}, "sites": [["Na", "2a", 0, 0, 0], ["Li", "2b", 0, 0, 0.5], ["Co", "2c", 0, 0.5, 0.25], ["Br", "8g", 0.212, 0.2487, 0.3637]], "relaxed_in": "r²SCAN+U+rVV10 (U = 2.3 eV on Co)", "starting_structure": "a calculated one from the Alexandria database"}, "ground_state": {"method": "r²SCAN+U+rVV10", "program": "dft", "energy_above_hull_meV_per_atom": 65, "magnetic_order": "ferromagnetic", "kind_of_order_is_decided_in_this_method": false}, "notes_on_the_results": {"notes": ["By Löwdin's projections, Br's p orbital along the axis of Vzz holds 1.79 electrons, and the two across it 1.93 each on average. These counts move charge from anions to cations, so they compare only between sites with like neighbours, and to about 0.03 electron. In our tests an imbalance of under 0.2 electron followed the gradient poorly.", "The remaining notes are on the crystal's structure and ground state.", "The magnetic order is undecided, since the lowest states are too close to rank with confidence.", "The gap depends on the order: in r²SCAN+U+rVV10 and on the same k-points, another state, with opposed spins and no net moment, has a gap that is 0.09 eV wider.", "The electrons with a U may settle in several states, and this is the lowest that a search found in this cell."]}, "run_times": {"this_property": ["r²SCAN+U+rVV10 single point with electric field gradients (7 atoms, 192 k-points, spin-polarised): 76 s on 4 vCPUs (Intel Xeon).", "r²SCAN+U+rVV10 single point (7 atoms, 192 k-points, spin-polarised): 88 s on 4 vCPUs (Intel Xeon).", "Together these used 11 vCPU-minutes."]}}